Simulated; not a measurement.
{"formula": "SbF3", "space_group": "Pnma", "property": "band gap under pressure", "method": {"name": "r²SCAN+rVV10, from cells of slightly less and more volume with the shape and atoms relaxed, at 0 K", "program": "dft", "known_error": "In our tests of r²SCAN on nine mostly stiff crystals without moments, the gap's dE/d ln V was on average 1.0 eV from the measured one and its dE/dP 7 meV per GPa, though a soft crystal's error per GPa can be many times that."}, "notes": ["Its molecules, chains or layers are only weakly bound to one another, so the modulus, and any slope per GPa, is rough.", "The slopes leave out spin–orbit coupling, which can change them.", "The remaining notes are on the crystal's structure and ground state.", "The gap of a halide in r²SCAN+rVV10 is typically 25 to 35% too narrow, by our tests."], "caution": "Some of these results are doubtful; see the notes after them.", "values": {"gap_slope_with_pressure_meV_per_GPa": -17.8, "gap_slope_with_log_volume_eV": 0.37, "least_direct_gap_slope_with_log_volume_eV": 0.33, "hydrostatic_bulk_modulus_GPa": 20.5}, "structure": {"cell": {"a": 7.604, "b": 7.364, "c": 4.358}, "sites": [["Sb", "4c", 0.0534, 0.25, 0.0469], ["F", "4c", 0.4866, 0.25, 0.8943], ["F", "8d", 0.1411, 0.5734, 0.9046]], "relaxed_in": "r²SCAN+rVV10", "starting_structure": "a guess, made by putting other elements into another crystal's structure, and relaxing or resizing it with learned potentials"}, "ground_state": {"method": "r²SCAN+rVV10", "program": "dft", "energy_above_hull_meV_per_atom": 5, "band_gap_eV": 5.44, "band_gap_with_spin_orbit_eV": 5.38, "magnetic_order": "none"}, "notes_on_the_results": {"notes": ["With 2% less and more volume (steps of 0.02 in ln V), and the shape and atoms relaxed, the pressure changes by +0.44 and −0.38 GPa, which is a bulk modulus of 20.5 GPa. Each 1% of volume changes a by 0.63%, b by 0.18% and c by 0.19%.", "The r²SCAN+rVV10 gap changes by −7 meV when squeezed and by +8 meV when stretched, so dE/d ln V is 0.37 eV and dE/dP is −17.8 meV per GPa.", "The least direct gap changes by −9 meV when squeezed and by +4 meV when stretched, so its dE/d ln V is 0.33 eV and its dE/dP is −16.1 meV per GPa. The two sides differ, so that slope is rough.", "A slope of under 1 eV in the volume is within the method's error, so even its sign is unsure.", "The remaining notes are on the crystal's structure and ground state.", "The crystal's relaxation moved far from the starting structure.", "The crystal lies 5 meV per atom above another structure of this formula, a measured one (COD 1527327) in space group Ama2."]}, "run_times": {"this_property": ["r²SCAN+rVV10 relaxation in a fixed cell, 8 runs (16 atoms, 160 k-points): from 7 s (1 step) to 15 s (6 steps) on 16 vCPUs (AMD EPYC), summing to 93 s.", "r²SCAN+rVV10 single point with band energies, 3 runs (16 atoms, 54 k-points, bands at 50 k-points): 7 to 12 s each on 16 vCPUs (AMD EPYC), summing to 27 s.", "Together these used 32 vCPU-minutes."]}}